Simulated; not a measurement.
{"formula": "Sr2P2S6", "space_group": "P2_1/c", "property": "point defect", "of": {"defect": "Se on S's site", "site": ["S", "4e", 0.2794, 0.688, 0.9633]}, "method": {"name": "HSE06 supercell at one k-point, with the atoms held where r²SCAN left them after a search in PBEsol, and corrected for its size", "program": "VASP 6.6.1, with our DFT code for the band gap and the permittivities, and pydefect 0.10.1 for the correction", "known_error": "This sort of defect wasn't checked systematically, but donors' levels deeper than 0.1 eV were 0.3 eV from measured ones on average, and anion vacancies' 0.5 eV; it binds localised holes less deeply than our study in r²SCAN, by up to 2 eV in the widest gaps."}, "notes": ["An electron that might trap itself beside it wasn't sought.", "The remaining notes are on the crystal's structure and ground state.", "The gap in r²SCAN is typically 20 to 30% too narrow, by our tests."], "caution": "Some of these results are doubtful; see the notes after them.", "structure": {"cell": {"a": 6.717, "b": 7.632, "c": 11.436, "beta": 124.27}, "sites": [["Sr", "4e", 0.2092, 0.1132, 0.2493], ["P", "4e", 0.1285, 0.6071, 0.0655], ["S", "4e", 0.0894, 0.2025, 0.9415], ["S", "4e", 0.2794, 0.688, 0.9633], ["S", "4e", 0.3602, 0.5037, 0.2589]], "relaxed_in": "r²SCAN", "starting_structure": "a calculated one from the Materials Project"}, "values": {"stable_charges": null, "transition_levels": null}, "ground_state": {"method": "r²SCAN", "program": "our DFT code", "energy_above_hull_meV_per_atom": 0, "magnetic_order": "none"}, "notes_on_the_results": {"notes": ["Charges from +2 to −2 were calculated, in a supercell of 60 atoms whose images lie 10.2 Å apart. There, at one mean-value k-point, away from Γ, VASP relaxed 18 defect structures with PBEsol, and then, with r²SCAN, the best at each charge that the defect held. A relaxation stops, often at its first step in the second functional, once it is predicted to gain under 4 meV more in the first or 8 meV in the second, and that gain is counted. One that runs out of steps may have up to 50 meV left. The size correction (after Kumagai and Oba) uses a static permittivity of 7.9 to 8.9 by axis. Of three sites it is on the one that is lowest at a charge of 0, by 0.02 and 0.06 eV in PBEsol. Its other charges were started only there, and on another site its levels may differ.", "VASP then ran HSE06 on five of the defect's structures and on the perfect cell, with the atoms held. Those are the states that were stable in r²SCAN or might become so, and the hybrid hasn't tested any other charge. The valence-band top is the perfect cell's highest level, moved by r²SCAN's step from its k-point to the true top, and the gap of 4.3 eV is HSE06's by our DFT code.", "Its levels in HSE06 aren't settled, since the study in r²SCAN, with self-interaction taken out, traps a hole on it, and the hybrid binds it less than that study does, and by under 0.6 eV if at all, on a structure from that study.", "Counting from the valence-band top, the study from r²SCAN's energies, in the same gap, has (+2/+1) unsettled at 0.07 eV; (+1/0) at 0.36 eV; (0/−2) at 3.77 eV. That study's energy at a charge of +1 isn't plain r²SCAN's, whose self-interaction tends to spread a carrier. The trapped hole's energy is taken from its orbital, as calculated in the same structure without that carrier. Not all of that study's levels are settled.", "These further numbers aren't settled. By HSE06's own states, at +2, +1, 0, −1 and −2, the metastable (+1/0) lies 0.06 eV above the valence-band top, (+2/0) lies 0.23 eV above the valence-band top and (0/−2) lies 0.49 eV below the conduction-band bottom."]}, "run_times": {"this_property": ["Our DFT code, r²SCAN single point (20 atoms, 24 k-points): 18 s on 4 vCPUs (Intel Xeon Platinum 8259CL).", "Our DFT code, HSE06 single point with band energies (20 atoms, 12 k-points, bands at 1 k-point): 78 s on 16 vCPUs (AMD EPYC).", "Our DFT code, r²SCAN single point with band energies (20 atoms, 36 k-points, bands at 4 k-points): 17 s on 4 vCPUs (AMD EPYC).", "Our DFT code, r²SCAN DFPT Γ-point phonons, permittivity and Born charges with their ground state (20 atoms, 24 k-points, further k-points of its own for the field's response): 48 s on 16 vCPUs (AMD EPYC).", "pydefect, finite-size charge corrections, 36 runs: 2 to 7 s each on 4 vCPUs (AMD EPYC), summing to 2.1 min.", "Its runs, timed or not, include those on the perfect crystal, and the semilocal search for the defect's structures."]}}